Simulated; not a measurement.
{"formula": "Sc6PS4", "space_group": "Cmcm", "property": "Bader charges", "method": {"name": "r²SCAN, with Bader's analysis of the density", "program": "our DFT code", "known_error": "In our tests on over 100 crystals, our DFT code's and VASP's mean charges of an element differed by 0.01 e in the median, and by about 0.3 e at most, in perchlorates, where our DFT code's match a calculation with all the electrons."}, "notes": ["Sites are numbered by element in the order of the structure's list, and are given only where an element's atoms differ by 0.05 e or more.", "A Bader charge is not an oxidation state: in a salt it's usually smaller, and in an alloy it also counts how the atoms share the space.", "Our own script averages the atoms' charges, and gives any maximum of the density on a bond between two like atoms of a non-metal or metalloid to those atoms.", "Electrons between the atoms, as in an electride, count as an atom's unless the density has a maximum there."], "structure": {"cell": {"a": 3.647, "b": 11.981, "c": 18.332}, "sites": [["Sc", "4a", 0, 0, 0], ["Sc", "4c", 0, 0.1719, 0.25], ["Sc", "8f", 0, 0.2709, 0.5964], ["Sc", "8f", 0, 0.4451, 0.1667], ["P", "4c", 0, 0.8274, 0.25], ["S", "8f", 0, 0.0846, 0.1269], ["S", "8f", 0, 0.3584, 0.0394]], "relaxed_in": "r²SCAN", "starting_structure": "a calculated one from the Alexandria database"}, "values": {"mean_charges_e": {"Sc": 1.48, "P": -2.27, "S": -1.65}, "charges_of_unlike_sites_e": {"Sc1": 1.67, "Sc2": 1.43, "Sc3": 1.56, "Sc4": 1.32, "S1": -1.71, "S2": -1.59}, "mean_basin_volumes_Å3": {"Sc": 12.1, "P": 30.4, "S": 24.4}}, "ground_state": {"method": "r²SCAN", "program": "our DFT code", "energy_above_hull_meV_per_atom": 30, "magnetic_order": "none"}, "run_times": {"this_property": ["Our DFT code, r²SCAN single point with Bader charges (22 atoms, 216 k-points): 26 s on 16 vCPUs (AMD EPYC)."]}}